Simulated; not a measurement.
{"formula": "Nb5Si3", "space_group": "I4/mcm", "property": "optical response and colour of a metal", "method": {"name": "r²SCAN", "program": "dft", "known_error": "In our tests on 21 metals, its reflectance near 633 nm missed the measured one by 4 percentage points in the median, but by 19 to 28 in copper, TiN and AuAl₂, and in an earlier test by 38 in VN."}, "notes": ["The spectrum is that of independent particles, without local fields or spin–orbit coupling. The free electrons' damping isn't calculated, but taken as 0.1 eV. The transitions between bands are smeared by 0.1 eV, and their lifetimes, which would smooth peaks and dips, are left out.", "A reflectance is a flat surface's at normal incidence, and the colour is that of its mirror reflection in daylight. They and ε are means over polarisations. The film is free-standing and has that mean ε, and the sunlight is AM1.5G. The sphere is far smaller than the wavelength, and a value for a range is a mean over photon energy.", "The lowest plasmon is taken as the first energy at which ε₁ rises through zero with an ε₂ under 2, or under 5 if that zero is sharp. The strongest peak of energy loss can lie far higher. Over 8 eV ε₁ often grazes zero, so the plasmon can be many eV wide, and another zero could have counted. Its energy hasn't been tested against measurement."], "caution": "The crystal's structure or ground state is in some doubt; see the notes after the results.", "structure": {"cell": {"a": 6.586, "c": 11.882}, "sites": [["Nb", "4c", 0, 0, 0], ["Nb", "16l", 0.1664, 0.6664, 0.1487], ["Si", "4a", 0, 0, 0.25], ["Si", "8h", 0.3713, 0.8713, 0]], "relaxed_in": "r²SCAN", "starting_structure": "a measured one from the Crystallography Open Database"}, "values": {"unscreened_plasma_energy_of_free_electrons_eV": 3.71, "least_unscreened_plasma_energy_over_polarisations_eV": 3.65, "polarisation_of_plasmon_and_onset": "none, as they are those of the mean ε", "lowest_plasmon_eV": 20.47, "interband_onset_eV": null, "reflectance_percent": {"450 nm": 47, "550 nm": 50, "633 nm": 54, "650 nm": 54}, "permittivity_at_633_nm": {"ε1": 0.38, "ε2": 21}, "interband_ε2": {"0.5 eV": 69, "0.75 eV": 48, "1 eV": 39, "1.25 eV": 31, "1.5 eV": 25, "2 eV": 20, "3 eV": 16, "5 eV": 11}, "colour_CIELAB": {"L*": 76, "a*": 3, "b*": 3, "C*": 4}, "sunlight_absorbed_by_an_opaque_piece_percent": 43, "daylight_through_a_10_nm_film_percent": 25, "width_of_hyperbolic_range_eV": 0.0, "absorption_of_a_small_sphere_in_water_um2_per_um3": {"400 to 700 nm": 14, "700 to 1350 nm": 5.0}, "mean_interband_ε2_from_800_to_2500_nm": 40}, "ground_state": {"method": "r²SCAN", "program": "dft", "energy_above_hull_meV_per_atom": 0, "magnetic_order": "none"}, "notes_on_the_results": {"notes": ["The free electrons' plasma energy is 3.71 eV (3.6 across c and 3.8 along c). The mean ε₁ first rises through zero at 1.63 eV, but with an ε₂ of 24 that is too damped to count as a plasmon. The lowest zero that is sharp, or has little loss, is the plasmon at 20.47 eV.", "The mean ε₂ of the transitions between bands is already over 1 at 0.3 eV, the lowest energy that is looked at, so no onset is given. A clear window, in which it stays under 1 just above the plasmon, is looked for only where the plasmon lies under 5 eV.", "At 633 nm, by axis, ε is 0.63 + 21i across c and −0.14 + 21i along c.", "The absorption of a small sphere of it in water has no strong, clear peak between 0.5 and 5 eV, but rises to 47 μm² per μm³ by 5 eV. The sphere's plasmon needs ε₁ near −3.5 and a small ε₂.", "From 6.33 eV to 7.07 eV, ε₁ is negative for one polarisation and positive for another, and that is the widest of several such stretches. But to count as hyperbolic it has to be larger in size than ε₂ in both, and no such range is 0.05 eV wide. Within that stretch it comes nearest at 6.92 eV, where ε is 1.0 + 9.1i across c and −2.2 + 8.6i along c.", "The remaining notes are on the crystal's structure and ground state.", "Learned potentials relaxed some other structures of this formula and put them higher, and DFT didn't calculate them, so one may still be lower."]}, "run_times": {"this_property": ["r²SCAN single point with independent-particle optics (16 atoms, 245 k-points, 128 empty bands): 26 min on 4 vCPUs (AMD EPYC)."]}}